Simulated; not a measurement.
{"formula": "NbVWMo", "space_group": "F-43m", "property": "Bader charges", "method": {"name": "r²SCAN, with Bader's analysis of the density", "program": "our DFT code", "known_error": "In our tests on over 100 crystals, our DFT code's and VASP's mean charges of an element differed by 0.01 e in the median, and by about 0.3 e at most, in perchlorates, where our DFT code's match a calculation with all the electrons."}, "notes": ["A Bader charge is not an oxidation state: in a salt it's usually smaller, and in an alloy it also counts how the atoms share the space.", "Our own script averages the atoms' charges, and gives any maximum of the density on a bond between two like atoms of a non-metal or metalloid to those atoms.", "Electrons between the atoms, as in an electride, count as an atom's unless the density has a maximum there.", "The values leave out spin–orbit coupling."], "structure": {"cell": {"a": 6.294}, "sites": [["Nb", "4a", 0, 0, 0], ["V", "4c", 0.25, 0.25, 0.25], ["W", "4b", 0.5, 0.5, 0.5], ["Mo", "4d", 0.75, 0.75, 0.75]], "relaxed_in": "r²SCAN", "starting_structure": "a calculated one from the Alexandria database"}, "values": {"mean_charges_e": {"Nb": 0.52, "V": 0.61, "W": -0.74, "Mo": -0.39}, "mean_basin_volumes_Å3": {"Nb": 14.9, "V": 11.2, "W": 19.4, "Mo": 16.8}}, "ground_state": {"method": "r²SCAN", "program": "our DFT code", "energy_above_hull_meV_per_atom": 39, "magnetic_order": "none"}, "run_times": {"this_property": ["Our DFT code, r²SCAN single point with Bader charges (4 atoms, 15×15×15 k-mesh): 18 s on 4 vCPUs (AMD EPYC)."]}}